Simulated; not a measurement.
{"formula": "Ba2Ca(BO3)2", "space_group": "C2/m", "property": "electronic permittivity and Born charges", "method": {"name": "HSE06 perturbation theory, with the ions held, on the structure from r²SCAN", "program": "dft", "known_error": "In our tests of HSE06 on 19 crystals without moments, the electronic permittivity was typically 2% from the measured one, and at worst 35% too low."}, "notes": ["The indices and the reflectance, at normal incidence, hold well below the gap and above the vibrations, and the polarisability is by Clausius and Mossotti's relation. A single permittivity is a mean over directions, and the single index and the reflectance follow from the mean electronic permittivity. The principal indices are listed lowest first, and the birefringence is their spread.", "Tensors have x along a and y in the plane of a and b, and a Born tensor is that of the atom at its site's listed position, with a row for each direction of the field. An element's sites are numbered in the structure's order.", "The structure's stability wasn't tested in HSE06.", "The remaining notes are on the crystal's structure and ground state.", "The gap in r²SCAN is typically 20 to 30% too narrow, by our tests."], "values": {"electronic_permittivity": 3.1, "refractive_index": 1.76, "principal_refractive_indices": [1.696, 1.789, 1.8], "birefringence": 0.104, "reflectance_below_the_gap": 0.076, "electronic_polarisability_Å3_per_formula_unit": 15.0, "electronic_permittivity_tensor": [[3.22, 0, 0.07], [0, 3.2, 0], [0.07, 0, 2.89]], "born_charges_e": [{"site": "Ba", "mean": 2.71, "tensor": [[2.86, 0, 0.02], [0, 2.83, 0], [0, 0, 2.44]]}, {"site": "Ca", "mean": 2.48, "tensor": [[2.65, 0, -0.08], [0, 2.38, 0], [0.01, 0, 2.41]]}, {"site": "B", "mean": 1.98, "tensor": [[2.52, 0, 0.57], [0, 2.72, 0], [0.62, 0, 0.71]]}, {"site": "O1", "mean": -1.94, "tensor": [[-2.54, 0, -0.45], [0, -1.8, 0], [-0.44, 0, -1.48]]}, {"site": "O2", "mean": -1.99, "tensor": [[-2.08, 0.28, -0.05], [0.27, -2.47, 0.09], [-0.09, 0.1, -1.44]]}]}, "structure": {"cell": {"a": 9.674, "b": 5.446, "c": 6.64, "beta": 119.52}, "sites": [["Ba", "4i", 0.2115, 0, 0.6843], ["Ca", "2a", 0, 0, 0], ["B", "4i", 0.4371, 0, 0.2449], ["O", "4i", 0.2771, 0, 0.1763], ["O", "8j", 0.0176, 0.2805, 0.2733]], "relaxed_in": "r²SCAN", "starting_structure": "a measured one from the Crystallography Open Database"}, "ground_state": {"method": "r²SCAN", "program": "dft", "energy_above_hull_meV_per_atom": 0, "magnetic_order": "none"}, "run_times": {"this_property": ["HSE06 single point (11 atoms, 18 k-points): 10 s on 16 vCPUs (AMD EPYC).", "HSE06 DFPT permittivity and Born charges with their ground state (11 atoms, 18 k-points, 32-point k-mesh for the field's response in a reduced basis, 18-point k-mesh for the exact exchange in that response): 14 min on 16 vCPUs (AMD EPYC).", "Together these used 3.7 vCPU-hours."]}}